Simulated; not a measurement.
{"formula": "CsDyMo2O8", "space_group": "P2/c", "property": "relaxed structure and formation energy", "method": {"name": "r²SCAN", "program": "our DFT code", "known_error": "On compounds of trivalent lanthanides with 4f in the core in our tests, it missed measured volumes by 1.5% and five formation enthalpies by 0.1 eV per atom on average. Its competing phases and elements may have used any of our builds. Put on one zero, their energies agreed within 0.13 meV per atom in nine of ten, but about one magnetic run in fifty ended in another state."}, "notes": ["A learned potential took the relaxation's first steps, and DFT finished it. No distortion of lower symmetry was looked for, except any that an order of spins or orbitals brings, so the crystal may be unstable against one.", "The hull is built from a list of measured and predicted phases of these elements, in the same method. Most of those were relaxed by a learned potential and then loosely by DFT, which in a few left the potential's cell as it was.", "A label such as O1 counts that element's sites, in the structure's order.", "The formation energy is relative to bcc Cs, hcp Dy (taken without spin, though weak 5d moments would lower that metal by about 20 meV per atom in r²SCAN with 4f frozen), bcc Mo and O₂ molecules.", "Dy is calculated as trivalent, with its 4f electrons held in the core, so their moment and levels are left out. Its PAW file is pslibrary's, regenerated with an added f projector that was set by agreement with VASP.", "Holding 4f in the core leaves false steps in formation energy from one lanthanide to the next. In our tests against measurement, and relative to La₂O₃, the sesquioxides in plain r²SCAN are bound too weakly by 0.4 eV for each Pr, 0.25 for Nd and 0.1 for Sm, and too strongly by up to 0.1 for Tb to Er and 0.2 for Tm. Gd's and Lu's, with 4f in the valence, are 0.15 and 0.2 too weak on that scale. The steps are smaller in alloys. The energy above the hull mostly cancels these steps. A frozen 4f shell overstates the lanthanides' contraction. In our r²SCAN tests against measured cells, insulators' volumes were typically 2% too large with Pr or Nd and 1 to 2% too small with Dy to Tm, against 0.5% too large with Y, La or Lu.", "The gap in r²SCAN is usually too narrow, but the 4f levels that are left out, above all Pr's and Tb's, can really lie inside a wide gap, and make the real one narrower still."], "structure": {"cell": {"a": 9.664, "b": 5.029, "c": 7.977, "beta": 93.07}, "sites": [["Cs", "2e", 0, 0.062, 0.25], ["Dy", "2f", 0.5, 0.9987, 0.25], ["Mo", "4g", 0.3066, 0.479, 0.4871], ["O", "4g", 0.1423, 0.3879, 0.9741], ["O", "4g", 0.3162, 0.2596, 0.3132], ["O", "4g", 0.3161, 0.2635, 0.6639], ["O", "4g", 0.4343, 0.2494, 0.9958]], "relaxed_in": "r²SCAN", "before_relaxation": {"source": "a calculated one from the Materials Project", "space_group": "P2/c", "cell": {"a": 9.774, "b": 5.095, "c": 8.179, "beta": 92}, "sites": [["Cs", "2e", 0, 0.0373, 0.25], ["Dy", "2f", 0.5, 0.999, 0.25], ["Mo", "4g", 0.3075, 0.4771, 0.4917], ["O", "4g", 0.1419, 0.3902, 0.9834], ["O", "4g", 0.3179, 0.2593, 0.3178], ["O", "4g", 0.3176, 0.2606, 0.6669], ["O", "4g", 0.4335, 0.2475, 0.9971]]}}, "values": {"formation_energy_eV_per_atom": -2.657, "energy_above_hull_meV_per_atom": 0, "band_gap_eV": 3.93, "gap_is_direct": false, "least_direct_gap_eV": 3.96, "density_g_per_cm3": 5.28, "volume_Å3_per_atom": 16.13, "magnetic_order_without_4f_moments": "none", "dimensions_of_bonding": 3, "is_polar": false, "nearest_neighbours_Å": {"Mo–O": 1.72, "Dy–O": 2.29, "Cs–O": 3.12}, "neighbours": {"Cs": "10 O at 3.12 to 3.57 Å", "Dy": "8 O (4 at 2.29 and 4 at 2.44 Å) [DyO₈ square antiprism]", "Mo": "4 O (1 at 1.72, 2 at 1.78 and 1 at 1.84 Å) [MoO₄ tetrahedron, angles 104 to 115°]", "O1": "1 Mo at 1.72 Å and 3 Cs (1 at 3.12, 1 at 3.15 and 1 at 3.53 Å)", "O2 and O3": "1 Mo at 1.78 Å, 1 Dy at 2.29 Å and 1 Cs at 3.23 to 3.57 Å", "O4": "1 Mo at 1.84 Å and 2 Dy at 2.44 Å"}, "shortest_distances_of_other_pairs_Å": {"Dy–Mo": 3.64, "Mo–Mo": 3.74, "Dy–Dy": 3.99}, "lowest_mixture_of_other_formulas": [{"formula": "Dy2Mo3O12", "space_group": "C2/c", "share_of_atoms": 0.708, "formation_energy_eV_per_atom": -2.746, "structure_is_from": "the Materials Project"}, {"formula": "Cs2MoO4", "space_group": "Pnma", "share_of_atoms": 0.292, "formation_energy_eV_per_atom": -2.291, "structure_is_from": "the Materials Project"}], "energy_above_that_mixture_meV_per_atom": -44}, "notes_on_the_results": {"notes": ["Through its 8 O, Dy shares edges with 2 Dy, and corners with 8 Mo. Through its 4 O, Mo shares corners with 4 Dy. That count leaves out Cs.", "Another structure of this formula, one built by analogy with a form of CsTbMo₂O₈, in space group Pccm, is level with the crystal, and has nearly the same volume.", "No moments survive from a start with parallel spins.", "The band gap is indirect, from Γ to the zone-boundary point k = (0.5, 0, 0). The least direct gap lies at Γ. Here k is in the reciprocal axes of the conventional cell."]}, "run_times": {"relaxation_and_ground_state": ["The learned potential PET-OMat, first guess at the structure, which DFT may not use (24 atoms): 13 s on 4 vCPUs (AMD EPYC).", "Our DFT code, r²SCAN single point (24 atoms, 24 k-points, spin-polarised): 19 s on 4 vCPUs (AMD EPYC).", "Our DFT code, r²SCAN single point (24 atoms, 96 k-points): 14 s on 16 vCPUs (AMD EPYC).", "Our DFT code, r²SCAN relaxation (24 atoms, 24 k-points, 6 steps): 10 s on 16 vCPUs (AMD EPYC).", "Our DFT code, r²SCAN single point with band energies, 2 runs (24 atoms, 32 k-points): 11 s (bands at 20 k-points) and 13 s (bands at 69 k-points) on 16 vCPUs (AMD EPYC).", "Together these used 15 vCPU-minutes."]}}